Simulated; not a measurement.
{"formula": "HgCdS2", "space_group": "I-42d", "property": "lattice thermal conductivity", "of": {"temperature_K": 300}, "method": {"name": "the phonons' Boltzmann equation with three-phonon, four-phonon and isotope scattering, and wave-like tunnelling between branches, on forces from r²SCAN+rVV10", "program": "The DFT code, phono3py 4.13 and FourPhonon 1.3, with our own scripts for the force constants", "known_error": "In our test of r²SCAN near 300 K on 7 crystals with such strongly damped phonons, it was typically a factor of 1.4 from the measured value, and mostly too low."}, "notes": ["Hg and Cd are ordered here on sites with like surroundings, over which a real sample may mix them at random. The conductivity is the ordered model's. Scattering by disorder is left out, so the disordered alloy's may be several times lower, above all where it mixes unlike masses.", "The conductivity is a mean over directions, for the perfect lattice as it is at 0 K, whether or not that survives to this temperature.", "The force constants were fitted to the forces in 140 randomly displaced supercells, with Born charges found by perturbation theory with r²SCAN.", "The strongest bonds set the cubic forces' share, which says little of a loosely held atom.", "The carriers' medians are weighted by the heat that each mode carries, and that of the free path needn't be the product of the other two. These medians follow whichever modes still carry the heat, so more scattering can raise them.", "Branches are counted from the lowest at each wavevector.", "The phonons' mesh has 1,210 wavevectors, and a listed mode's share of the heat is that of all its equivalent wavevectors together. The modes nearest Γ also stand for the longer waves that the mesh misses, so their shares, and those of the lowest frequencies, depend on the mesh. The four-phonon rates are sampled at random, so the lifetime and share of a mode that is scattered mostly that way can be far off.", "Tunnelling between branches is in the conductivity, and is left out of the shares of the heat and of the medians.", "Wavevectors q are in the reciprocal axes of the conventional cell.", "The values leave out spin–orbit coupling.", "The remaining notes are on the crystal's structure and ground state.", "Without spin–orbit coupling, a narrow gap in r²SCAN+rVV10 of a compound of Sb, Te, Hg or Tl can be too wide as well as too narrow."], "caution": "Some of these results are doubtful; see the notes after them.", "values": {"conductivity_W_per_m_K": 0.67, "conductivity_by_axis_W_per_m_K": {"a": 0.65, "b": 0.65, "c": 0.71}, "isotopically_pure_conductivity_W_per_m_K": 0.67, "conductivity_in_100_nm_grains_W_per_m_K": 0.6, "conductivity_by_axis_within_one_100_nm_grain_W_per_m_K": {"a": 0.59, "b": 0.59, "c": 0.64}, "frequency_below_which_heat_is_carried_in_100_nm_grains_cm-1": {"50%": 58, "90%": 117}, "percent_of_heat_by_the_lowest_three_branches_in_100_nm_grains": 28, "lattice_thermal_diffusivity_mm2_per_s": 0.44, "isochoric_heat_capacity_MJ_per_m3_K": 1.53, "heat_carriers": {"median_free_path_nm": 5.2, "median_speed_km_per_s": 1.3, "median_lifetime_ps": 3.4, "percent_of_heat_capacity_that_carries_half_the_heat": 2.3}, "frequency_below_which_heat_is_carried_cm-1": {"50%": 49, "90%": 114}, "percent_of_heat_by_frequency_cm-1": {"0 to 25": 33, "25 to 50": 17, "50 to 75": 16, "75 to 100": 15, "100 to 125": 12, "125 to 150": 0, "150 to 175": 0, "175 to 200": 0, "200 to 225": 1, "225 to 250": 2, "over 250": 3}, "percent_of_heat_by_branch": {"1": 15, "2": 14, "3": 6, "4": 4, "5": 5, "6": 4, "7 to 24": 52}, "modes_that_carry_the_most_heat": [{"branch": 2, "at": "q = (1/11, 0, 0)", "equivalent_wavevectors": 4, "frequency_cm-1": 8, "speed_km_per_s": 1.5, "lifetime_ps": 68, "percent_of_heat": 3.3}, {"branch": 1, "at": "q = (1/11, 0, 0)", "equivalent_wavevectors": 4, "frequency_cm-1": 6, "speed_km_per_s": 1.4, "lifetime_ps": 70, "percent_of_heat": 3.0}, {"branch": 3, "at": "q = (0, 0, 1/5)", "equivalent_wavevectors": 2, "frequency_cm-1": 19, "speed_km_per_s": 3.2, "lifetime_ps": 16, "percent_of_heat": 2.1}, {"branch": 3, "at": "q = (1/11, 0, 0)", "equivalent_wavevectors": 4, "frequency_cm-1": 18, "speed_km_per_s": 3.3, "lifetime_ps": 7.7, "percent_of_heat": 1.9}, {"branch": 2, "at": "q = (1/11, 0, 1/5)", "equivalent_wavevectors": 8, "frequency_cm-1": 16, "speed_km_per_s": 1.8, "lifetime_ps": 15, "percent_of_heat": 1.9}, {"branch": 1, "at": "q = (1/11, 0, 1/5)", "equivalent_wavevectors": 8, "frequency_cm-1": 8, "speed_km_per_s": 1.0, "lifetime_ps": 44, "percent_of_heat": 1.9}, {"branch": 2, "at": "q = (2/11, 1/11, 1/5)", "equivalent_wavevectors": 16, "frequency_cm-1": 17, "speed_km_per_s": 1.6, "lifetime_ps": 11, "percent_of_heat": 1.6}, {"branch": 1, "at": "q = (1/11, 1/11, 1/5)", "equivalent_wavevectors": 8, "frequency_cm-1": 11, "speed_km_per_s": 1.1, "lifetime_ps": 30, "percent_of_heat": 1.4}], "heat_capacity_weighted_anharmonic_linewidth_percent_of_frequency": 5.6, "that_linewidth_without_four_phonon_scattering_percent": 3.2, "cubic_forces_at_classical_thermal_displacements_percent_of_harmonic": 26, "four_phonon_percent_of_heat_carrying_phonons_scattering": 40, "tunnelling_percent_of_conductivity": 21}, "structure": {"cell": {"a": 5.866, "c": 11.767}, "sites": [["Hg", "4a", 0, 0, 0], ["Cd", "4b", 0, 0, 0.5], ["S", "8d", 0.2535, 0.25, 0.125]], "relaxed_in": "r²SCAN+rVV10", "starting_structure": "a calculated one from the Alexandria database"}, "ground_state": {"method": "r²SCAN+rVV10", "program": "dft", "energy_above_hull_meV_per_atom": 26, "magnetic_order": "none"}, "notes_on_the_results": {"notes": ["The conductivity would be 106% higher without four-phonon scattering, and 1% lower in the relaxation-time approximation. The rise without four-phonon scattering is more than those collisions' share suggests, partly since it rests on modes with little other scattering, which are sampled coarsely.", "Our own correction for the longest sound waves, which phono3py's mesh samples poorly, gives 7% of the conductivity.", "The grains' walls are taken to scatter every phonon. The conductivity in grains includes 0.14 W/(m K) of tunnelling, which was calculated again with the walls' scattering added to the modes' widths. The values by axis within one grain include tunnelling.", "Tunnelling isn't calculated again for the mean values without four-phonon scattering and with one isotope of each element, but is held at 0.14 W/(m K).", "By the fitted force constants, the lowest optical mode at Γ is 25 cm⁻¹, moving the atoms mostly perpendicular to c, with 81% of its kinetic energy on Hg and 13% on Cd; and the lowest mode of the waves that double the cell, at the zone-boundary point q = (0, 0, 1), is 19 cm⁻¹, moving the atoms mostly perpendicular to c, with 93% of its kinetic energy on Hg. Under 40 cm⁻¹ the fit can be off by tens of cm⁻¹, and can hide a weak instability. A mode can be low because its atoms are heavy, so these shares needn't show which atom is held most loosely.", "At 300 K its phonons are strongly damped. Heat then also shifts their frequencies, which is left out, and can change the value by a third or more.", "A separate calculation of its harmonic spectrum, by frozen waves, found no imaginary mode at its own wavevectors."]}, "run_times": {"this_property": ["Drawing of randomly displaced supercells: 2 s on 4 vCPUs (Intel Xeon).", "r²SCAN+rVV10 single point, 116 runs: from 7 s (32 atoms, 9 k-points) to 18 s (40 atoms, 12 k-points) on 16 vCPUs (AMD EPYC), summing to 21 min.", "r²SCAN+rVV10 single point, 28 runs (24 atoms): from 14 s (9 k-points) to 24 s (12 k-points) on 4 vCPUs (AMD EPYC), summing to 9.3 min.", "r²SCAN DFPT permittivity and Born charges with their ground state (8 atoms, 200 k-points, further k-points of its own for the field's response): 32 s on 16 vCPUs (AMD EPYC).", "phono3py and FourPhonon, phonon Boltzmann transport with three-phonon scattering and randomly sampled four-phonon processes, after a fit of force constants to given forces (8 atoms, 1,210 three-phonon q-points): 2.9 min on 16 vCPUs (AMD EPYC).", "Together these used 7.2 vCPU-hours."]}}